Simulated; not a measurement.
{"formula": "VAuGa", "space_group": "C2/m", "property": "plasma frequency and Fermi velocity", "method": {"name": "r²SCAN", "program": "The DFT code and BoltzTraP2 26.3.1", "known_error": "In our tests on 28 metals, its plasma frequencies missed the measured ones by 13% in the median and were mostly too high, most of all in the magnets Fe and FeSn, at 1.7 and 2.6 times the measured."}, "notes": ["BoltzTraP2 interpolated the bands from 805 irreducible k-points. The sums over the Fermi surface are at 300 K, without spin–orbit coupling. The plasma frequency is Drude's, unscreened. All electrons are taken to have one mean free path λ, which isn't calculated. Correlations that make electrons heavier are left out.", "These are the figures of the magnetic order that is given, and can change much with that order.", "The remaining notes are on the crystal's structure and ground state.", "r²SCAN can give a metal moments that are too large, or that the real one lacks, and can choose the wrong order.", "r²SCAN's large moments on V made several metals' volumes over 5% too large in our tests."], "values": {"plasma_frequency_eV": 3.73, "rms_fermi_velocity_1e5_m_per_s": 5.13, "resistivity_times_mean_free_path_1e-16_ohm_m2": 20.5, "lowest_plasma_frequency_eV": 2.3, "highest_plasma_frequency_eV": 4.84, "resistivity_times_mean_free_path_along_best_axis_1e-16_ohm_m2": 13.5, "resistivity_times_mean_free_path_along_worst_axis_1e-16_ohm_m2": 39.0}, "structure": {"cell": {"a": 12.911, "b": 3.625, "c": 4.043, "beta": 96.11}, "sites": [["V", "2a", 0, 0, 0], ["V", "2d", 0, 0.5, 0.5], ["Au", "4i", 0.164, 0, 0.5743], ["Ga", "4i", 0.3459, 0, 0.9383]], "relaxed_in": "r²SCAN", "starting_structure": "a calculated one from the Alexandria database"}, "ground_state": {"method": "r²SCAN", "program": "dft", "energy_above_hull_meV_per_atom": 0, "magnetic_order": "antiferromagnetic"}, "notes_on_the_results": {"notes": ["The plasma frequency is 4.84 eV at 3° from c, 3.61 along b and 2.30 at 3° from the normal to the bc plane, with a root mean square of 3.73. On their own k-mesh, these sums have 0.32 states per eV and atom at the Fermi level.", "The resistivity times λ is 13.5 × 10⁻¹⁶ Ω m² at 4° from c, 21.6 along b and 39.0 at 4° from the normal to the bc plane, with a harmonic mean of 20.5."]}, "run_times": {"this_property": ["r²SCAN single point with band energies, 6 runs (12 atoms, 486 k-points, spin-polarised): from 32 s (bands at 121 k-points) to 2.0 min (bands at 402 k-points) on 16 vCPUs (Intel Xeon), summing to 7.0 min.", "BoltzTraP2, band interpolation and Boltzmann transport, 3 runs (12 atoms, 14 bands): from 8 s (121 irreducible k-points) to 12 s (805 irreducible k-points) on 4 vCPUs (AMD EPYC), summing to 28 s.", "Together these used 1.9 vCPU-hours."]}}